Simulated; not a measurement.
{"formula": "NaCr(SO4)2", "space_group": "C2/m", "property": "effective masses", "method": {"name": "r²SCAN+U without spin–orbit coupling or phonons, as the bare bands' conductivity masses, averaged over each edge's carriers at 300 K", "program": "The DFT code and BoltzTraP2 26.3.1"}, "notes": ["A carrier's mass is the harmonic mean over directions.", "The distance to the next band is the least at one k-point, among the states within 0.1 eV of the edge.", "The masses are averaged over magnetic domains.", "The moments are held in their order, which a real crystal may have lost at 300 K. Another order, even of nearly the same energy, can halve or double a heavy mass.", "Values are capped at 50 mₑ. A heavier mass is only rough, and the interpolation's noise can make it far too light.", "These masses can depend strongly on the U, and with the same U two codes differed by a quarter in one of our tests. Real carriers in such a crystal may hop as small polarons, which are left out.", "The remaining notes are on the crystal's structure and ground state.", "In our tests on oxides, the gap in r²SCAN with a U missed measured ones by 0.5 eV on average, and was about as often too wide as too narrow.", "r²SCAN+U can choose the wrong magnetic order, or give one to a crystal that really has none."], "caution": "Some of these results are doubtful; see the notes after them.", "structure": {"cell": {"a": 7.952, "b": 5.152, "c": 7.058, "beta": 91.7}, "sites": [["Na", "2a", 0, 0, 0], ["Cr", "2c", 0, 0, 0.5], ["S", "4i", 0.3613, 0, 0.7184], ["O", "4i", 0.2423, 0, 0.5536], ["O", "4i", 0.2843, 0, 0.9003], ["O", "8j", 0.0284, 0.265, 0.2975]], "relaxed_in": "r²SCAN+U (U = 1 eV on Cr)", "starting_structure": "a calculated one from the Materials Project"}, "values": {"electron_mass_mₑ": 13, "electron_masses_by_direction_mₑ": {"along b": 4.7, "at 3° from a": 49, "at 3° from the normal to the ab plane": "over 50"}, "electron_density_of_states_mass_mₑ": 15, "effective_density_of_conduction_states_at_300_K_per_cm3": 1.5e+21, "distance_to_the_next_conduction_band_of_its_spin_eV": 0.07, "hole_mass_mₑ": 7.7, "hole_masses_by_direction_mₑ": {"along a": 4.1, "along b": 6.9, "normal to the ab plane": "over 50"}, "hole_density_of_states_mass_mₑ": 9.2, "effective_density_of_valence_states_at_300_K_per_cm3": 7e+20, "distance_to_the_next_valence_band_of_its_spin_eV": 0.04}, "ground_state": {"method": "r²SCAN+U", "program": "dft", "energy_above_hull_meV_per_atom": 0, "magnetic_order": "antiferromagnetic"}, "notes_on_the_results": {"notes": ["Electrons: 4.73 mₑ along b, 49.3 at 3° from a and 650 at 3° from the normal to the ab plane, with a harmonic mean of 12.9. Their density-of-states mass, with all bands and valleys, is 15.5 mₑ. At the edge's own wavevector, the next band of its spin lies 0.13 eV higher. Among the states within 0.1 eV of the edge, that vertical distance falls to about 0.07 eV.", "Holes: 4.14 mₑ along a, 6.86 along b and 330 normal to the ab plane, with a harmonic mean of 7.69. Their density-of-states mass, with all bands and valleys, is 9.17 mₑ. At the edge's own wavevector, the next band of its spin lies 0.22 eV lower. Among the states within 0.1 eV of the edge, that vertical distance falls to about 0.04 eV.", "The magnetic cell is twice as large as the crystal's primitive cell. That folds the bands, so the next band can be the same one, brought from another wavevector."], "on_the_method": {"known_error": "We have no test on magnets or on bands as narrow as its electrons' and holes', whose masses depend strongly on the functional and the U, and whose real carriers often hop as small polarons."}}, "run_times": {"this_property": ["r²SCAN+U single point with band energies, 5 runs (24 atoms, 144 k-points, spin-polarised): from 46 s (bands at 303 k-points) to 71 s (bands at 320 k-points) on 16 vCPUs, summing to 4.8 min.", "BoltzTraP2, band interpolation and Boltzmann transport (24 atoms, 10 bands, 474 irreducible k-points): 7 s on 4 vCPUs (AMD EPYC).", "Together these used 77 vCPU-minutes."]}}